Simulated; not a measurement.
{"formula": "BiInMoO6", "space_group": "P-31c", "property": "phonon spectrum", "method": {"name": "harmonic phonons by finite displacements in r²SCAN", "program": "Our DFT code for the forces and phonopy 4.13 for the interpolation, with our own scripts for the force constants and sums", "known_error": "In our tests of r²SCAN, 11 of 136 crystals with a measured structure had an imaginary mode, and in 7 crystals whose lowest mode was at 20i to 73i cm⁻¹, VASP's lay within 9 cm⁻¹ of it."}, "notes": ["The force constants are from frozen waves at 4 distinct wavevectors, on a superlattice that is at least 10 Å across.", "The LO–TO splitting is from Born charges and ε∞ found by perturbation theory in our DFT code with r²SCAN.", "The zone's boundary is listed only where a wave doubles the cell.", "The dispersion's lines are in the reciprocal axes of the conventional cell, and run from Γ up to the wave that doubles the primitive cell. A point with * is interpolated, which is least sure for the lowest branches, and can make a real mode imaginary. At ζ = 0 the longitudinal modes have their shift for that direction.", "A negative frequency is an imaginary one.", "The vibrations are calculated without spin–orbit coupling, which can shift them with such heavy atoms."], "caution": "Some of these results are doubtful; see the notes after them.", "structure": {"cell": {"a": 5.397, "c": 9.667}, "sites": [["Bi", "2b", 0, 0, 0], ["In", "2c", "1/3", "2/3", 0.25], ["Mo", "2d", "2/3", "1/3", 0.25], ["O", "12i", 0.0316, 0.3798, 0.6376]], "relaxed_in": "r²SCAN", "starting_structure": "a calculated one from the Alexandria database"}, "values": {"has_imaginary_modes": true, "most_imaginary_frequency_cm-1": -125, "most_imaginary_at": "Γ", "highest_frequency_cm-1": 742, "optical_frequencies_at_gamma_cm-1": [-125, -80, -80, 64, 64, 69, 97, 97, 97, 121, 128, 144, 144, 184, 196, 196, 201, 201, 230, 230, 267, 267, 273, 273, 273, 301, 301, 301, 344, 350, 402, 402, 431, 431, 447, 447, 453, 466, 466, 480, 499, 499, 524, 524, 539, 542, 562, 562, 680, 729, 736], "frequencies_at_zone_boundary_cm-1": {"M": [-112, -80, -34, -26, 42, 71, 74, 82, 83, 93, 105, 107, 125, 149, 154, 166, 173, 189, 193, 196, 207, 235, 242, 255, 267, 279, 287, 291, 327, 330, 339, 345, 366, 397, 411, 422, 430, 457, 465, 471, 472, 478, 487, 490, 495, 513, 538, 545, 573, 588, 635, 667, 730, 739], "L": [-36, -36, 13, 13, 47, 47, 70, 70, 80, 80, 104, 104, 133, 133, 162, 162, 168, 168, 226, 226, 231, 231, 236, 236, 275, 275, 285, 285, 330, 330, 365, 365, 376, 376, 401, 401, 431, 431, 468, 468, 475, 475, 489, 489, 503, 503, 545, 545, 581, 581, 650, 650, 735, 735], "A": [-27, -27, -27, -27, 66, 66, 74, 74, 74, 74, 77, 77, 134, 134, 169, 169, 169, 169, 220, 220, 220, 220, 242, 242, 269, 269, 269, 269, 333, 333, 348, 348, 348, 348, 437, 437, 437, 437, 456, 456, 486, 486, 486, 486, 540, 540, 547, 547, 547, 547, 672, 672, 733, 733]}, "dispersion_cm-1": {"(ζ, 0, 0)": {"ζ = 0": [-125, -80, 0, 0, 0, 51, 64, 69, 97, 97, 97, 120, 121, 128, 144, 145, 184, 196, 196, 201, 230, 230, 263, 267, 273, 273, 273, 273, 301, 301, 344, 350, 389, 402, 402, 431, 445, 447, 453, 466, 466, 480, 499, 499, 524, 524, 539, 542, 562, 562, 675, 680, 729, 736], "ζ = 1/4*": [-81, -76, -29, 40, 50, 59, 77, 78, 80, 90, 94, 114, 119, 127, 139, 156, 159, 194, 206, 223, 234, 245, 255, 261, 265, 272, 280, 300, 307, 313, 331, 364, 367, 387, 403, 412, 430, 445, 452, 461, 470, 485, 489, 501, 508, 534, 542, 550, 562, 571, 659, 671, 732, 740], "ζ = 1/2": [-112, -80, -34, -26, 42, 71, 74, 82, 83, 93, 105, 107, 125, 149, 154, 166, 173, 189, 193, 196, 207, 235, 242, 255, 267, 279, 287, 291, 327, 330, 339, 345, 366, 397, 411, 422, 430, 457, 465, 471, 472, 478, 487, 490, 495, 513, 538, 545, 573, 588, 635, 667, 730, 739]}, "(ζ, ζ, 0)": {"ζ = 0": [-125, -80, 0, 0, 0, 51, 64, 69, 97, 97, 97, 120, 121, 128, 144, 145, 184, 196, 196, 201, 230, 230, 263, 267, 273, 273, 273, 273, 301, 301, 344, 350, 389, 402, 402, 431, 445, 447, 453, 466, 466, 480, 499, 499, 524, 524, 539, 542, 562, 562, 675, 680, 729, 736], "ζ = 1/3*": [-39, -39, 26, 35, 46, 46, 79, 79, 88, 92, 106, 106, 127, 149, 149, 162, 175, 175, 203, 219, 219, 230, 230, 265, 273, 273, 285, 285, 332, 339, 360, 371, 371, 398, 403, 403, 423, 433, 446, 446, 466, 476, 488, 488, 516, 516, 534, 534, 598, 598, 633, 636, 740, 740], "ζ = 1/2": [-112, -80, -34, -26, 42, 71, 74, 82, 83, 93, 105, 107, 125, 149, 154, 166, 173, 189, 193, 196, 207, 235, 242, 255, 267, 279, 287, 291, 327, 330, 339, 345, 366, 397, 411, 422, 430, 457, 465, 471, 472, 478, 487, 490, 495, 513, 538, 545, 573, 588, 635, 667, 730, 739]}, "(0, 0, ζ)": {"ζ = 0": [-80, -80, 0, 0, 0, 63, 64, 64, 69, 97, 97, 121, 123, 128, 144, 144, 196, 196, 201, 201, 230, 230, 231, 267, 267, 273, 273, 273, 301, 301, 301, 350, 402, 402, 431, 431, 447, 447, 453, 460, 466, 466, 499, 499, 524, 524, 539, 542, 562, 562, 664, 680, 729, 736], "ζ = 1/4*": [-65, -65, 22, 22, 37, 61, 61, 67, 69, 92, 92, 103, 126, 135, 152, 152, 186, 186, 210, 210, 228, 228, 234, 259, 268, 268, 272, 272, 314, 314, 315, 346, 385, 385, 433, 433, 442, 442, 454, 459, 475, 475, 495, 495, 532, 532, 539, 541, 558, 558, 666, 677, 731, 735], "ζ = 1/2": [-27, -27, -27, -27, 66, 66, 74, 74, 74, 74, 77, 77, 134, 134, 169, 169, 169, 169, 220, 220, 220, 220, 242, 242, 269, 269, 269, 269, 333, 333, 348, 348, 348, 348, 437, 437, 437, 437, 456, 456, 486, 486, 486, 486, 540, 540, 547, 547, 547, 547, 672, 672, 733, 733]}}, "density_of_states": {"bin_width_cm-1": 40, "percent_of_modes": [2, 8, 8, 7, 4, 7, 7, 5, 5, 5, 6, 8, 7, 5, 3, 1, 3, 0, 4], "percent_imaginary": 5.2}, "mean_frequency_cm-1": null, "zero_point_energy_meV_per_atom": null, "vibrational_entropy_J_per_K_mol_atoms": null, "isochoric_heat_capacity_J_per_K_mol_atoms": null}, "ground_state": {"method": "r²SCAN", "program": "our DFT code", "energy_above_hull_meV_per_atom": 134, "magnetic_order": "none"}, "notes_on_the_results": {"notes": ["There are imaginary modes at 4 of the 4 wavevectors that were calculated. The lowest calculated mode is 125i cm⁻¹ at Γ. It has 41% of its kinetic energy on In, 29% on O, 20% on Bi and 10% on Mo. So the crystal would distort at 0 K, unless zero-point motion prevents it. Heat can make such a structure stable, which harmonic phonons can't show.", "The optical frequencies at Γ are without the shift of the longitudinal modes, which takes none above the highest.", "The sums over the modes don't count as values, since they need every mode to be real. With every imaginary mode, which is 5.2% of all, taken as a real one of the same size, the sums over the zone give a mean frequency of 314 cm⁻¹, a zero-point energy of 58.3 meV per atom, and at 298 K an entropy of 24.6 and a heat capacity of 19.9 J/(K·mol of atoms). The lowest gap in the spectrum runs from 599 to 616 cm⁻¹.", "The remaining notes are on the crystal's structure and ground state.", "At its size, the gap in r²SCAN is typically 20 to 40% too narrow, by our tests, and can be under half the real one."]}, "run_times": {"this_property": ["Our DFT code, r²SCAN single point (18 atoms, 144 k-points): 20 s on 4 vCPUs (Intel Xeon).", "Our DFT code, r²SCAN single point, 47 runs: from 13 s (18 atoms, 144 k-points) to 71 s (36 atoms, 72 k-points) on 16 vCPUs, summing to 27 min.", "Our DFT code, r²SCAN DFPT permittivity and Born charges with their ground state (18 atoms, 144 k-points, further k-points of its own for the field's response): 43 s on 16 vCPUs (AMD EPYC).", "phonopy, phonon spectrum and thermal properties from given force constants (18 atoms): 6 s on 4 vCPUs (AMD EPYC).", "phonopy, phonon density of states from given force constants (18 atoms): 3 s on 4 vCPUs (AMD EPYC).", "phonopy, phonon dispersion from given force constants (18 atoms): 2 s on 4 vCPUs (AMD EPYC).", "Together these used 7.3 vCPU-hours."]}}